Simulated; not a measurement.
{"formula": "Ag4AuZn", "space_group": "Amm2", "property": "electric field gradients and quadrupole couplings", "method": {"name": "r²SCAN", "program": "dft", "known_error": "These runs use's own PAW data, which differ from the ground state's."}, "notes": ["The gradients are for atoms at rest. Vzz is the tensor's principal value of largest size. A coupling is the size of eQVzz/h, for the isotope's tabulated quadrupole moment Q (Stone, IAEA, INDC(NDS)-0833, 2021). A site's number counts its element's sites in the structure's order.", "Spin–orbit coupling is left out, which can move the gradients at and beside Au. In our tests it moved some heavy elements' by next to nothing, and Bi's in Bi₂Se₃ by over half."], "caution": "Some of these results are doubtful; see the notes after them.", "structure": {"cell": {"a": 4.68, "b": 2.888, "c": 14.938}, "sites": [["Ag", "2a", 0, 0, 0], ["Ag", "2a", 0, 0, 0.3374], ["Ag", "2b", 0.5, 0, 0.1093], ["Ag", "2b", 0.5, 0, 0.7848], ["Au", "2a", 0, 0, 0.6696], ["Zn", "2b", 0.5, 0, 0.4463]], "relaxed_in": "r²SCAN", "starting_structure": "a calculated one from the Alexandria database"}, "values": {"sites": {"Ag1": {"Vzz_1e21_V_per_m2": -2.32, "asymmetry": 0.68}, "Ag2": {"Vzz_1e21_V_per_m2": -1.36, "asymmetry": 0.86}, "Ag3": {"Vzz_1e21_V_per_m2": -2.91, "asymmetry": 0.27}, "Ag4": {"Vzz_1e21_V_per_m2": 1.72, "asymmetry": 0.71}, "Au": {"Vzz_1e21_V_per_m2": -6.2, "asymmetry": 0.05, "Vzz_axis": "along b (towards a neighbouring Au)", "isotope": "197Au", "quadrupole_coupling_size_MHz": 82.0, "highest_NQR_line_MHz": 41.0}, "Zn": {"Vzz_1e21_V_per_m2": 0.85, "asymmetry": 0.72, "isotope": "67Zn", "quadrupole_coupling_size_MHz": 2.51, "highest_NQR_line_MHz": 0.694}}}, "ground_state": {"method": "r²SCAN", "program": "dft", "energy_above_hull_meV_per_atom": 53, "magnetic_order": "none"}, "notes_on_the_results": {"notes": ["By Löwdin's projections in the DFT code, Au's d orbitals hold 9.80 electrons, and dxy + dx²−y² − (dxz + dyz)/2 − dz² is +0.02, with z along the axis of Vzz. These counts move charge from anions to cations, so they compare only between sites with like neighbours, and to about 0.03 electron. A positive imbalance makes Vzz more positive, but uneven p orbitals, which aren't counted, often outweigh it.", "The gradient at Au is less sure than the known error says. Those of linear gold(I) were 11 to 38% too small, and those of square-planar gold(III) up to 1.9 mm/s off, most of all where the measured one is near zero.", "At Ag1, Ag2, Ag3, Ag4 and Zn, a coarser mesh of k-points may change the gradient by up to a quarter, or by 0.04 × 10²¹ V/m² where it is small.", "Where the asymmetry is near 1, Vzz's sign and axis say little."]}, "run_times": {"this_property": ["r²SCAN single point with electric field gradients (6 atoms, 3,840 k-points): 4.0 min on 4 vCPUs (Intel Xeon).", "r²SCAN single point with electric field gradients on a coarser k-mesh as a check (6 atoms, 1,800 k-points): 1.8 min on 4 vCPUs (Intel Xeon).", "r²SCAN single point (6 atoms, 972 k-points): 61 s on 4 vCPUs (Intel Xeon).", "Together these used 27 vCPU-minutes."]}}